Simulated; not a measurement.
{"formula": "NiMnS3", "space_group": "R-3", "property": "magnetocrystalline anisotropy and orbital moments", "method": {"name": "r²SCAN with spin–orbit coupling, in the projected form, by second variation, summed by tetrahedra, without the spins' canting", "program": "dft", "known_error": "On 20 ferromagnetic metals in our tests, given their measured structures and orders, it had the measured easy direction for 16 and the anisotropy constant within a factor of two for 10, but another order can reverse its sign. r²SCAN has no unique form for spins that can tilt. On 60 random magnets with small cells, in the DFT code but with smearing, older PAW data and coarser k-meshes, the spin–orbit part in its multicollinear form, which we trust less, differed from the projected form's by a median of 21%, and had the other sign for 6."}, "notes": ["In the calculated order, spins are opposed in all of the Mn–Ni pairs at 3.12 Å and in none of the Mn–Mn pairs at 3.41 Å. The real crystal's pattern can be another.", "The anisotropy is for 0 K, and includes the dipolar energy. We haven't tested the orbital moments against measurements.", "The remaining notes are on the crystal's structure and ground state.", "r²SCAN can give a metal moments that are too large, or that the real one lacks, and can choose the wrong order."], "caution": "The crystal's structure or ground state is in some doubt; see the notes after the results.", "values": {"anisotropy_constant_MJ_per_m3": 0.02, "anisotropy_energy_meV_per_magnetic_atom": 0.0049, "easy_axis": "c", "direction_is_clear_of_the_k_point_error": true, "spin_magnetisation_T": 0.15, "orbital_moments_μB": {"spins along c": {"Ni": 0.066, "Mn": 0.006}, "spins along a": {"Ni": 0.07, "Mn": 0.004}}}, "structure": {"cell": {"a": 5.868, "c": 15.9}, "sites": [["Ni", "6c", 0, 0, 0.1483], ["Mn", "6c", 0, 0, 0.3447], ["S", "18f", -0.0077, 0.3054, 0.7495]], "relaxed_in": "r²SCAN", "starting_structure": "a calculated one from the Alexandria database"}, "ground_state": {"method": "r²SCAN", "program": "dft", "energy_above_hull_meV_per_atom": 75, "magnetic_order": "ferrimagnetic"}, "notes_on_the_results": {"notes": ["Spin–orbit coupling is added to the collinear state by second variation. In r²SCAN the spin moments within atomic spheres are Ni −1.27, Mn 2.69, S −0.16 μB. The magnetic atoms are taken to be those of Ni and Mn.", "The easy axis is c. Spins at right angles to it, along a, cost 0.0049 meV per magnetic atom more, so K = 0.0199 MJ/m³, to within about 0.0004 from the k-points and how they are summed.", "In meV per magnetic atom, the energy along a less that along c is made of +0.0230 from spin–orbit coupling in second variation with smearing, −0.0002 from removing the smearing and −0.0179 from the dipolar fields between the atoms (without a sample's shape). Half the change in each element's spin–orbit energy is Ni +0.0033, Mn +0.0176, S +0.0023. That splits what two elements cause together equally between them, and would add up to the first part if second order were exact.", "Orbital moments are means over a site's atoms, projected on orthogonalised (Löwdin) atomic orbitals, in second variation, and positive where parallel to the atom's spin.", "The anisotropy field 2|K|/M would be 0.338 T and the hardness 1.07, but no field, magnetic hardness or energy product is given as a value where μ₀M is under 0.2 T.", "The dipolar part is summed over the spin density of the run without spin–orbit coupling. It leaves out each atom's field on itself, taking an atom to be all the points that lie nearest to it. With touching spheres as the atoms, it would be −0.0175 meV per magnetic atom, in place of −0.0179.", "In its projected form, r²SCAN sees the spin density only along the direction that is being tested, so a tilt of the spins away from that direction has no exchange field. Symmetry lets the spins cant when they lie along some of these directions. The projected form leaves out the energy of that canting, which can exceed the whole anisotropy, and reverse its sign.", "The finest k-mesh has 2,744 points. The directions' energies are summed on it by tetrahedra, which have no smearing but converge more slowly with the k-mesh. The density, the spin and orbital moments and the elements' shares have a Gaussian smearing of 0.1 eV. The PAW data and the cutoff, of 528 eV, are the defaults of the DFT code.", "The remaining notes are on the crystal's structure and ground state.", "The ground state's bands, in r²SCAN, touch or overlap only slightly, and that functional can close a real gap."]}, "run_times": {"this_property": ["r²SCAN single point (10 atoms, 7×7×7 k-mesh, spin-polarised): 25 s on 4 vCPUs (Intel Xeon).", "NumPy and SciPy, dipolar sum over the spin density: 8 s on 4 vCPUs (Intel Xeon).", "r²SCAN single point with force-theorem magnetic anisotropy, continued from the converged state (10 atoms, 7×7×7 k-mesh, 14×14×14 k-mesh for the non-self-consistent bands, spin-polarised): 4.2 min on 4 vCPUs (Intel Xeon).", "Together these used 19 vCPU-minutes."]}}